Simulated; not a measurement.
{"formula": "InGaP2", "space_group": "P-4m2", "property": "Seebeck coefficient against doping and temperature", "of": {"carriers": "electrons"}, "method": {"name": "Boltzmann equation at a constant relaxation time, on r²SCAN's bands with spin–orbit coupling", "program": "The DFT code and BoltzTraP2 26.3.1"}, "notes": ["BoltzTraP2 interpolated the bands from 268 k-points that symmetry leaves distinct, and misses further points near the edges by about 1 meV.", "Each mass is that of one parabolic band with as many electrons and the same conductivity or Seebeck coefficient.", "The values without an axis are for grains of all orientations side by side.", "While one sign of carrier conducts, the coefficient depends on how the relaxation time changes with energy, and not on its length. The second set of values has scattering in proportion to the density of states, which in doped crystals missed measurements by more, nearly always falling short, and sometimes had the wrong sign.", "Doping only moves the Fermi level in the static crystal's bands, which is crude at 10²¹ per cm³. Phonon drag and polarons are left out, and whether the crystal can be so doped or so heated isn't calculated.", "The remaining notes are on the crystal's structure and ground state.", "The gap in r²SCAN is typically 20 to 30% too narrow, by our tests."], "caution": "Some of these results are doubtful; see the notes after them.", "values": {"net_doping_per_cm3": [1e+18, 1e+19, 1e+20, 1e+21], "seebeck_coefficient_microvolt_per_K": {"300 K": [-227, -106, -59, null], "600 K": [-376, -216, -117, null], "900 K": [-493, -311, -177, null]}, "seebeck_coefficient_with_scattering_by_density_of_states_microvolt_per_K": {"300 K": [-165, -14, -15, null], "600 K": [-257, -82, -19, null], "900 K": [-336, -150, -35, null]}, "seebeck_coefficient_by_axis_microvolt_per_K": {"a": {"300 K": [-227, -107, -61, null], "600 K": [-378, -218, -119, null], "900 K": [-496, -314, -180, null]}, "c": {"300 K": [-227, -106, -56, null], "600 K": [-373, -212, -112, null], "900 K": [-486, -304, -172, null]}}, "conductivity_over_relaxation_time_1e18_per_ohm_m_s": {"300 K": [0.23, 1.9, 13, null], "600 K": [0.18, 1.6, 12, null], "900 K": [0.14, 1.4, 11, null]}, "conductivity_over_relaxation_time_by_axis_1e18_per_ohm_m_s": {"a": {"300 K": [0.24, 2.0, 14, null], "600 K": [0.19, 1.7, 13, null], "900 K": [0.15, 1.5, 12, null]}, "c": {"300 K": [0.2, 1.7, 10, null], "600 K": [0.16, 1.4, 9.8, null], "900 K": [0.12, 1.1, 9.0, null]}}, "undoped_seebeck_coefficient_microvolt_per_K": {"900 K": -375}, "undoped_seebeck_coefficient_with_scattering_by_density_of_states_microvolt_per_K": {"900 K": -716}, "undoped_seebeck_coefficient_by_axis_microvolt_per_K": {"a": {"900 K": -394}, "c": {"900 K": -327}}, "undoped_conductivity_over_relaxation_time_1e18_per_ohm_m_s": {"900 K": 0.0013}, "undoped_conductivity_over_relaxation_time_by_axis_1e18_per_ohm_m_s": {"a": {"900 K": 0.0014}, "c": {"900 K": 0.0012}}, "undoped_carriers_of_each_sign_per_cm3": {"900 K": 6700000000000000.0}, "fermi_level_above_the_conduction_band_bottom_eV": {"300 K": [0.01, 0.12, 0.29, null], "600 K": [-0.07, 0.07, 0.26, null], "900 K": [-0.19, 0.0, 0.22, null]}, "conductivity_mass_in_electron_masses": {"300 K": [0.12, 0.15, 0.22, null], "600 K": [0.16, 0.17, 0.23, null], "900 K": [0.2, 0.21, 0.25, null]}, "seebeck_mass_in_electron_masses": {"300 K": [0.12, 0.18, 0.43, null], "600 K": [0.2, 0.26, 0.47, null], "900 K": [0.33, 0.37, 0.56, null]}, "highest_power_factor_over_relaxation_time_1e10_W_per_m_K2_s": {"300 K": 6.6, "600 K": 34, "900 K": 83}, "doping_at_that_power_factor_per_cm3": {"300 K": 5e+20, "600 K": 6e+20, "900 K": 7e+20}, "seebeck_coefficient_at_that_power_factor_microvolt_per_K": {"300 K": -39, "600 K": -83, "900 K": -120}, "with_a_coefficient_of_at_least_100_microvolt_per_K": {"highest_power_factor_over_relaxation_time_1e10_W_per_m_K2_s": {"300 K": 2.8, "600 K": 18}, "doping_at_that_power_factor_per_cm3": {"300 K": 2e+19, "600 K": 2e+20}, "seebeck_coefficient_at_that_power_factor_microvolt_per_K": {"300 K": -100, "600 K": -100}}, "gap_of_these_bands_eV": 1.33}, "structure": {"cell": {"a": 4.002, "c": 5.718}, "sites": [["In", "1a", 0, 0, 0], ["Ga", "1c", 0.5, 0.5, 0.5], ["P", "2g", 0, 0.5, 0.2714]], "relaxed_in": "r²SCAN", "starting_structure": "an ordered model of a disordered alloy, made by putting other elements into a structure from the Materials Project or the Crystallography Open Database and relaxing it with the learned potential PET-OMat"}, "ground_state": {"method": "r²SCAN", "program": "dft", "energy_above_hull_meV_per_atom": 29, "magnetic_order": "none"}, "notes_on_the_results": {"notes": ["The bands have a gap of 1.33 eV, against a gap of 1.36 eV without spin–orbit coupling.", "Within 0.3 eV of their bottom, the conduction bands have minima at Γ (one valley) and at R (2 valleys, 0.15 eV higher). Valleys with a barrier of under 15 meV between them count as one.", "The undoped values hang on the gap, and the coefficient above all on the assumption that electrons and holes have the same relaxation time. At 900 K they hold only for a perfect crystal, since a real one's defects can outnumber so few carriers. At 300 and 600 K the gap is too wide for the sums to give them.", "A null Seebeck coefficient at one doping is where the Fermi level would lie over 0.5 eV beyond the gap, which wasn't calculated.", "The highest power factor is sought among the dopings of 10¹⁷ to 10²¹ per cm³ that give the coefficient the carriers' own sign, and leave the Fermi level within 0.5 eV of the gap. At 300, 600 and 900 K it is still rising at one of those limits. At 300 and 600 K its coefficient is under 100 μV/K in size, so the carriers' own conduction of heat would leave a poor thermoelectric.", "The remaining notes are on the crystal's structure and ground state.", "Another structure of this formula, one from Alexandria in space group I-42d, lies 17 meV per atom below the crystal."], "on_the_method": {"known_error": "In our only tests with gaps over 1 eV in r²SCAN, on three oxides and TiCoSb, whose gaps reach 2.2 eV, it fell short of all 14 measured coefficients, typically by a third."}}, "run_times": {"this_property": ["r²SCAN+SOC single point with band energies, 2 runs (4 atoms, 96 k-points): 11 s (bands at 26 k-points) and 13 s (bands at 50 k-points) on 4 vCPUs.", "r²SCAN+SOC single point with band energies, 2 runs (4 atoms, 96 k-points): 7 s (bands at 116 k-points) and 10 s (bands at 108 k-points) on 16 vCPUs (AMD EPYC).", "BoltzTraP2, band interpolation and Boltzmann transport (4 atoms, 12 bands, 268 irreducible k-points): 18 s on 4 vCPUs (AMD EPYC).", "BoltzTraP2, band interpolation and search for valleys (4 atoms, 12 bands, 268 irreducible k-points): 17 s on 4 vCPUs (AMD EPYC).", "Together these used 8.5 vCPU-minutes."]}}